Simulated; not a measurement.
{"formula": "ScMn3Si2", "space_group": "P6/mmm", "property": "magnetocrystalline anisotropy and orbital moments", "method": {"name": "r²SCAN with spin–orbit coupling, in the projected form, by second variation, summed by tetrahedra, without the spins' canting", "program": "dft", "known_error": "On 20 ferromagnetic metals in our tests, given their measured structures and orders, it had the measured easy direction for 16 and the anisotropy constant within a factor of two for 10, but another order can reverse its sign. r²SCAN has no unique form for spins that can tilt. On 60 random magnets with small cells, in the DFT code but with smearing, older PAW data and coarser k-meshes, the spin–orbit part in its multicollinear form, which we trust less, differed from the projected form's by a median of 21%, and had the other sign for 6."}, "notes": ["The anisotropy is for 0 K, and includes the dipolar energy. We haven't tested the orbital moments against measurements.", "The remaining notes are on the crystal's structure and ground state.", "r²SCAN can give a metal moments that are too large, or that the real one lacks, and can choose the wrong order."], "caution": "The crystal's structure or ground state is in some doubt; see the notes after the results.", "structure": {"cell": {"a": 5.167, "c": 3.818}, "sites": [["Sc", "1a", 0, 0, 0], ["Mn", "3g", 0.5, 0, 0.5], ["Si", "2c", "1/3", "2/3", 0]], "relaxed_in": "r²SCAN", "starting_structure": "a calculated one from the Alexandria database"}, "values": {"anisotropy_constant_MJ_per_m3": 0.24, "anisotropy_energy_meV_per_magnetic_atom": 0.045, "easy_axis": "c", "hard_axis": "a", "direction_is_clear_of_the_k_point_error": true, "orbital_moments_μB": {"spins along c": {"Mn": 0.013}, "spins along [120]": {"Mn": 0.015}}}, "ground_state": {"method": "r²SCAN", "program": "dft", "energy_above_hull_meV_per_atom": 89, "magnetic_order": "antiferromagnetic"}, "notes_on_the_results": {"notes": ["In the calculated order, spins are opposed in 2/3 of the Mn–Mn pairs at 2.58 Å. The real crystal's pattern can be another.", "Spin–orbit coupling is added to the collinear state by second variation. In r²SCAN the spin moments within atomic spheres are Sc ±0.09; Mn ±2.92 and ±2.67; Si ±0.04 μB.", "The easiest direction is c. Spins along [120] cost 0.045 meV per magnetic atom more, and along a, the hardest, 0.087. The barrier between the first two is K = 0.244 MJ/m³, to within about 0.016 from the k-points and how they are summed. The order has less symmetry than the crystal, and this is for the domain whose spins are reversed by the shortest step along [110] and kept by that along a.", "In meV per magnetic atom, the energy along [120] less that along c is made of +0.0225 from spin–orbit coupling in second variation with smearing, −0.0013 from removing the smearing and +0.0237 from the dipolar fields between the atoms (without a sample's shape). Half the change in each element's spin–orbit energy is Sc +0.0000, Mn +0.0241, Si −0.0025. That splits what two elements cause together equally between them, and would add up to the first part if second order were exact.", "Orbital moments are means over a site's atoms, projected on orthogonalised (Löwdin) atomic orbitals, in second variation, and positive where parallel to the atom's spin.", "The dipolar part is summed over the spin density of the run without spin–orbit coupling. It leaves out each atom's field on itself, taking an atom to be all the points that lie nearest to it. With touching spheres as the atoms, it would be +0.0241 meV per magnetic atom, in place of +0.0237.", "In its projected form, r²SCAN sees the spin density only along the direction that is being tested, so a tilt of the spins away from that direction has no exchange field. Symmetry lets the spins cant when they lie along some of these directions. The projected form leaves out the energy of that canting, which can exceed the whole anisotropy, and reverse its sign.", "The finest k-mesh has 2,048 points. The directions' energies are summed on it by tetrahedra, which have no smearing but converge more slowly with the k-mesh. The density, the spin and orbital moments and the elements' shares have a Gaussian smearing of 0.1 eV. The PAW data and the cutoff, of 528 eV, are the defaults of the DFT code.", "The remaining notes are on the crystal's structure and ground state.", "A non-collinear magnetic order, of which none was calculated, is likely to be lower.", "In its magnetic order, a distortion strains the crystal by up to 0.8% and shifts atoms by up to 0.08 Å, which is averaged out in the structure that is given."]}, "run_times": {"this_property": ["r²SCAN single point (12 atoms, 256 k-points, spin-polarised): 54 s on 4 vCPUs (Intel Xeon).", "NumPy and SciPy, dipolar sum over the spin density: 8 s on 4 vCPUs (Intel Xeon).", "r²SCAN single point with force-theorem magnetic anisotropy, continued from the converged state (12 atoms, 256 k-points, 2,048-point k-mesh for the non-self-consistent bands, spin-polarised): 16 min on 4 vCPUs (Intel Xeon).", "Together these used 70 vCPU-minutes."]}}